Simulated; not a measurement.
{"material": "amorphous Ga₆₄Zn₂₄W₁₂ oxide", "family": "amorphous oxide semiconductors", "design": {"base": "Ga", "second": "Zn", "second_percent": 24, "third": "W", "third_percent": 12, "fourth": null, "fourth_percent": 0}, "nominal_atomic_percent": {"Ga": 25.0, "O": 60.94, "W": 4.69, "Zn": 9.38}, "method": "One cell of this glass, which learned potentials quenched from the melt and DFT then relaxed. One cell's values scatter about the glass's. Springs kept the hot anions from pairing. So fast a quench leaves more disorder than a real glass has, and the composition may really crystallise or unmix. VASP then calculated the cells in r²SCAN+rVV10 at one k-point, without spin. A cell counts as relaxed if no force is over 0.15 eV/Å. A learned potential proposes how the ions follow a strain or a field, and directions in which it slides are pinned. That can leave one cell's modulus a fifth too high. The moduli are Voigt's averages, an upper bound. Neighbours are counted within 1.32 times the cation's usual distance to its three nearest anions, and their means are over the cations. The mean bond length averages each kind of bond's median. The formation energy is from the elements' crystals and molecules, whose runs had their own cutoff and k-meshes, with no correction. The electrons' responses are plain r²SCAN's. The spectrum is of independent electrons on a finer mesh, with the empty bands raised by HSE06's shift. Tauc's line is fitted where α is 30,000 to 200,000 per cm, and no gap is given where it ends well below the cells' lowest transitions. The index is at 633 nm, from ε∞ in a finite field, with that spectrum's dispersion.", "check_against_measurements": {"summary": "Against measurements on dense films and bulk glasses of oxides and oxynitrides, this method's mean error, and its root-mean-square error in a change, were: density 1% low and 5% (45 cases); Young's modulus 18% low and 21% (29 cases); index 1% high and 3% (34 cases); dielectric constant κ 3% low and 37% (76 cases); Tauc gap 13% low and 23% (31 cases, and 1 with no value). Over amorphous materials of all sorts, they were 1% high and 2% for 50 bond lengths, and 1% high and 13% for 53 coordination numbers. No formation energy or thermal conductivity was compared.", "properties": {"density": {"bar": "met", "least_change_taken_as_resolved": "12%"}, "Young's modulus": {"bar": "missed, with an error in a change of 21% (23% among films), against a bar of 11% and 64% for predicting no change", "least_change_taken_as_resolved": "26%"}, "refractive index": {"bar": "missed, with an error in a change of 4.1% among films, against a bar of 3.5% and 19% for predicting no change", "least_change_taken_as_resolved": "7%"}, "dielectric constant κ": {"bar": "missed, with an error in a change of 37% (45% among films), against a bar of 15% and 90% for predicting no change", "least_change_taken_as_resolved": "57%"}, "mean bond length": {"bar": "missed, with an error in a change of 2.7% among films, against a bar of 2% and 22% for predicting no change", "least_change_taken_as_resolved": "4%"}, "mean coordination number": {"bar": "missed, with an error in a change of 13% (15% among films), against a bar of 10% and 69% for predicting no change", "least_change_taken_as_resolved": "17%"}}}, "atoms_in_the_cell": {"Ga": 26, "O": 61, "W": 4, "Zn": 10}, "density_g_per_cm3": 5.426, "youngs_modulus_gpa": 88.156, "mean_coordination": 4.625, "mean_bond_length_angstrom": 1.926, "formation_energy_ev_per_atom": -1.935, "static_dielectric_constant": 11.196, "refractive_index": 1.913, "bulk_modulus_gpa": 76.605, "shear_modulus_gpa": 33.693, "electronic_dielectric_constant": 3.531, "hse06_gap_between_levels_at_gamma_ev": 3.792, "failures": [], "structure_from_the_learned_potential": {"cubic_cell_side_angstrom": 10.994, "positions_angstrom": {"Ga": [[10.124, 8.681, 2.379], [7.388, 9.093, 3.859], [5.77, 10.985, 9.46], [8.149, 4.876, 6.403], [6.399, 3.222, 10.216], [6.544, 10.09, 6.75], [1.945, 7.893, 2.34], [1.876, 3.157, 0.141], [8.409, 5.577, 9.254], [2.784, 5.904, 5.045], [3.781, 2.074, 8.679], [2.633, 10.211, 9.145], [4.661, 1.88, 1.174], [1.793, 3.18, 2.916], [8.45, 0.735, 2.746], [4.707, 8.202, 8.902], [2.023, 7.078, 7.817], [3.555, 2.889, 5.53], [0.078, 5.891, 4.239], [5.234, 7.401, 2.8], [6.651, 4.508, 1.997], [10.766, 2.648, 4.717], [8.363, 6.1, 3.697], [3.883, 9.782, 0.79], [5.506, 5.034, 4.768], [0.194, 4.73, 7.164]], "O": [[2.789, 2.339, 7.071], [9.504, 9.789, 7.749], [0.991, 5.657, 5.833], [9.591, 8.774, 0.582], [3.125, 2.811, 1.53], [5.122, 3.414, 8.743], [8.865, 1.648, 1.236], [5.443, 5.881, 1.706], [3.071, 8.632, 8.242], [0.809, 9.347, 2.631], [2.227, 2.276, 9.63], [10.945, 2.946, 6.533], [9.438, 4.737, 7.858], [9.214, 2.064, 3.893], [0.184, 4.123, 3.572], [7.768, 2.508, 9.271], [7.035, 5.97, 5.253], [4.568, 0.188, 1.891], [1.114, 7.686, 9.595], [2.379, 10.248, 10.923], [0.771, 7.03, 1.152], [8.432, 4.815, 2.316], [6.815, 0.692, 3.687], [0.568, 2.999, 1.368], [4.981, 3.961, 6.166], [5.154, 10.54, 5.644], [8.827, 9.914, 2.993], [10.963, 10.53, 5.392], [7.815, 3.013, 6.33], [5.202, 1.489, 10.411], [4.044, 0.242, 8.498], [1.742, 6.735, 3.726], [6.628, 0.524, 7.843], [4.663, 6.461, 9.354], [4.475, 6.459, 4.252], [1.221, 10.785, 8.021], [3.69, 8.202, 1.798], [4.29, 1.691, 4.276], [7.166, 4.957, 10.495], [7.614, 10.371, 10.109], [7.07, 5.668, 7.785], [3.391, 6.271, 6.796], [1.234, 1.722, 3.996], [6.137, 8.67, 7.873], [5.606, 9.28, 3.335], [5.01, 9.451, 10.304], [1.154, 5.504, 8.509], [6.238, 3.801, 3.667], [6.076, 3.068, 1.052], [0.708, 8.122, 6.864], [6.923, 7.892, 0.307], [3.079, 10.237, 3.973], [2.859, 4.09, 4.309], [10.34, 1.697, 8.974], [2.028, 5.004, 10.892], [7.201, 7.421, 3.08], [9.406, 5.289, 5.087], [8.578, 7.517, 9.14], [10.043, 5.57, 10.398], [9.923, 7.166, 3.403], [7.579, 9.007, 5.679]], "W": [[8.203, 8.692, 10.45], [0.726, 6.209, 10.51], [0.066, 9.782, 7.004], [4.698, 10.936, 3.961]], "Zn": [[9.127, 1.488, 10.38], [7.296, 2.433, 4.522], [6.99, 7.351, 6.736], [5.714, 6.244, 10.873], [1.197, 10.808, 3.842], [9.196, 2.599, 7.795], [9.755, 3.376, 2.02], [6.456, 2.448, 7.574], [1.022, 1.875, 8.053], [4.843, 5.221, 7.817]]}}, "structure_relaxed_by_dft": {"cubic_cell_side_angstrom": 10.854, "positions_angstrom": {"Ga": [[9.97, 8.43, 2.164], [7.389, 8.803, 3.851], [5.719, 0.002, 9.387], [8.059, 4.682, 6.364], [6.361, 3.025, 10.203], [6.591, 10.018, 6.706], [1.881, 7.955, 2.382], [1.834, 3.02, 0.137], [8.258, 5.267, 9.225], [2.778, 5.882, 5.027], [3.675, 2.108, 8.52], [2.617, 10.102, 8.985], [4.693, 1.857, 1.368], [1.773, 3.115, 2.875], [8.306, 0.646, 2.537], [4.672, 8.114, 8.742], [1.922, 7.104, 7.768], [3.63, 2.903, 5.337], [0.129, 5.915, 4.143], [5.126, 7.314, 2.749], [6.702, 4.627, 1.759], [10.433, 2.947, 4.562], [8.27, 5.787, 3.626], [3.748, 9.708, 0.76], [5.643, 5.229, 4.857], [0.192, 4.705, 7.135]], "O": [[2.851, 2.338, 6.854], [9.018, 9.42, 8.185], [0.872, 5.785, 5.842], [9.47, 8.579, 0.288], [3.115, 2.782, 1.514], [5.044, 3.35, 8.719], [8.773, 1.458, 0.978], [5.251, 5.804, 1.647], [3.091, 8.602, 7.979], [0.672, 9.335, 2.68], [2.037, 2.363, 9.342], [10.829, 2.94, 6.445], [9.316, 4.541, 7.798], [9.078, 2.083, 3.6], [0.32, 4.246, 3.35], [7.843, 2.617, 9.181], [7.236, 6.121, 5.403], [4.462, 0.125, 1.924], [1.325, 7.617, 9.672], [2.259, 10.249, 10.753], [0.576, 7.051, 1.292], [8.532, 4.808, 2.019], [6.698, 0.717, 3.523], [0.545, 2.7, 1.335], [5.062, 3.931, 6.048], [5.143, 10.48, 5.663], [8.656, 9.668, 2.783], [10.402, 10.491, 5.629], [7.703, 2.833, 6.155], [5.224, 1.455, 10.435], [4.045, 0.312, 8.424], [1.77, 6.812, 3.769], [6.633, 0.615, 7.799], [4.448, 6.399, 9.226], [4.479, 6.512, 4.325], [1.321, 10.708, 7.811], [3.601, 8.141, 1.778], [4.36, 1.748, 4.066], [6.965, 4.831, 10.528], [7.482, 10.311, 10.086], [6.878, 5.307, 7.784], [3.286, 6.148, 6.792], [1.107, 1.8, 4.075], [6.267, 8.633, 7.965], [5.568, 9.134, 3.39], [4.875, 9.332, 10.182], [1.076, 5.52, 8.508], [6.614, 4.242, 3.667], [6.16, 2.945, 1.274], [0.468, 8.317, 7.163], [6.898, 7.724, 10.734], [2.975, 10.187, 4.063], [2.852, 4.128, 4.228], [10.017, 0.906, 8.338], [1.944, 4.928, 0.095], [7.074, 7.172, 3.01], [9.33, 4.733, 4.925], [8.517, 7.117, 8.741], [9.915, 5.431, 10.338], [9.693, 7.096, 3.497], [7.647, 8.944, 5.664]], "W": [[8.182, 8.584, 9.899], [0.706, 6.143, 10.492], [10.547, 9.939, 7.302], [4.649, 10.757, 3.959]], "Zn": [[8.815, 1.03, 9.972], [7.184, 2.464, 4.26], [7.375, 7.285, 7.013], [5.53, 6.231, 10.698], [0.989, 10.77, 3.934], [9.057, 2.353, 7.536], [9.58, 3.189, 1.727], [6.296, 2.519, 7.417], [1.065, 1.812, 7.638], [4.78, 5.142, 7.765]]}}, "run_times": ["melt and quench on the learned potential PET-MAD-S 1.6 (with VASP's single points, to correct its pressure), 6 runs (98 to 103 atoms): 2,036 to 3,892 s each on 16 vCPUs (AMD EPYC, Intel Xeon).", "r²SCAN+rVV10 relaxation in VASP, 6 runs (98 to 103 atoms): 1,090 to 12,716 s each on 16 vCPUs (AMD EPYC, Intel Xeon).", "r²SCAN response to a field in VASP, 4 runs (98 to 103 atoms): 1,834 to 3,022 s each on 16 vCPUs (AMD EPYC, Intel Xeon).", "r²SCAN+rVV10 force constants in VASP, 4 runs (98 to 103 atoms): 1,467 to 1,907 s each on 16 vCPUs (AMD EPYC).", "r²SCAN+rVV10 elastic constants in VASP, 6 runs (98 to 103 atoms): 1,616 to 3,596 s each on 16 vCPUs (AMD EPYC, Intel Xeon).", "HSE06 levels in VASP, 4 runs (98 to 103 atoms): 235 to 629 s each on 16 vCPUs (AMD EPYC, Intel Xeon).", "r²SCAN optical spectrum in VASP, 4 runs (98 to 103 atoms): 1,834 to 2,684 s each on 16 vCPUs (AMD EPYC)."]}